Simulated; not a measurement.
{"material": "amorphous SiO₂/largely crystalline HfO₂ with an oxide layer of Ag", "family": "dipole layers between amorphous silica and largely crystalline hafnia", "design": {"dopant": "Ag", "codopant": null, "share": 50}, "added_cations_1e14_per_cm2": {"Ag": 7.26}, "method": "Learned potentials made this structure. NEP89 quenched the two films, and PET-MAD relaxed them, and then, with every mass set to 25 u, melted the middle of the stack at 5000 K, held it at 3200 K for 4.5 ps, cooled it to 1400 K in 9 ps and then to 100 K, and relaxed it. r²SCAN at 500 eV (PAW, Γ point, dipole correction) then relaxed it for up to 12 steps, towards 0.12 eV/Å. Atoms tagged 0 stayed where the potentials put them, and those tagged 2 moved as one body. The undoped stacks' and crystalline oxides' values were calculated beforehand in the DFT code, with the same PAW files. A threshold shift is the vacuum step of a blank, which is the same stack with a layer of HfO₂, less this stack's.", "check_against_measurements": "This method missed its check: for six elements, differences between mean shifts were 0.32 V off, where 0.25 was allowed and predicting no change gives 0.44. That supports a large change's direction, and not its size. The other quantities are unchecked. No measured shift was compared for Ag.", "limits": "There is no silicon channel, gate metal or fixed charge, and the layer was put at the interface by hand. The potentials have no explicit long-range electrostatics. PET-MAD's energies favour large dipoles more than r²SCAN's do, so it probably exaggerates differences between layers. The slab's free faces can set its gap. The melt's height is fixed by an assumed volume for each oxide, which the added thickness mostly repeats.", "note": "This is one small glass. Its step scatters from glass to glass by 0.6 to 1.2 V, depending on the layer, so only the mean of many is a prediction. A state's shares are as the DFT code divides it among the atoms, and another division would give other shares.", "zero_of_the_shifts": "The blank only adds HfO₂ to HfO₂, which should shift nothing, yet its vacuum step lies 0.26 ± 0.05 V from that of the stack with no layer, for an unknown cause. So the zero of these shifts is unsure by about that much, and those from the blank were mostly more negative than the measured ones.", "threshold_shift_of_all_cells_V": {"mean": -0.943, "standard_error": 0.082, "cells": 121, "mean_from_the_stack_with_no_layer": -0.669}, "r2SCAN": {"vacuum_step_hafnia_less_silica_eV": 0.109, "slab_gap_eV": 0.398, "highest_filled_state_shares": {"O": 0.4, "Si": 0.0, "Hf": 0.05, "Ag": 0.55}, "lowest_empty_state_shares": {"O": 0.29, "Si": 0.03, "Hf": 0.01, "Ag": 0.67}, "threshold_shift_V": -1.753, "largest_force_left_eV_per_angstrom": 0.075, "dopants": {"Ag": {"effective_coordination_number": 2.81, "oxygen_bond_angstrom": 2.244, "share_of_its_oxygens_on_Si": 0.44, "share_of_its_oxygens_on_Hf": 0.62}}, "Si_O_Si_bridges": 43, "oxygens_on_one_Si": 10, "O_O_bonds": 0}, "structure_from_the_learned_potentials": {"cell_angstrom": [10.5, 10.5, 29.0], "elements": "O O O O O O Si Si Si O O O Si O Si Si Si Si O O O O O Si O O O Si O O Si O O O Si O O O Si O O Si O O O O O Si Si O Si O O O O O Si O O Si O Si O Si Si Si O O Si O O O O Hf Hf O Hf Hf O O Hf O O O Hf O O O O O O O Hf O Hf O O O O O Hf Hf O O O Hf Hf Hf O Hf O Hf O O O Hf O Hf O O O O O Hf O O O O O Hf O O Hf O Hf O O O Hf O O Hf Hf O Ag Ag Ag O Ag O Ag O Ag Ag O Ag", "tags": "110011000000110100011000011101011011011011000001000010111000010101010111122221121222212121222121212221222112111121121212212111122212111111112212111111111111", "positions_angstrom": [[2.552, 5.146, 10.301], [3.625, 3.022, 15.218], [2.245, 6.961, 6.201], [9.739, 0.756, 5.414], [0.011, 1.411, 10.746], [6.771, 9.963, 10.48], [4.377, 3.445, 6.982], [8.325, 4.834, 6.763], [2.793, 5.748, 7.129], [3.972, 4.904, 6.35], [1.731, 2.239, 9.052], [9.006, 8.667, 5.742], [2.87, 7.108, 12.589], [2.436, 8.464, 13.338], [6.05, 4.673, 8.99], [7.498, 10.487, 11.828], [5.438, 9.182, 6.818], [8.047, 7.608, 6.539], [8.058, 1.578, 7.185], [2.536, 2.05, 11.516], [3.516, 7.377, 11.077], [2.16, 9.079, 7.951], [0.265, 2.458, 6.991], [9.608, 6.411, 8.773], [4.755, 3.789, 8.542], [6.955, 3.792, 10.05], [10.474, 8.837, 14.338], [0.035, 10.401, 11.284], [3.973, 8.956, 6.143], [1.461, 6.234, 12.314], [6.451, 1.424, 7.063], [7.409, 1.619, 11.778], [5.052, 2.742, 11.574], [10.213, 9.863, 7.621], [1.097, 5.336, 11.008], [0.617, 3.806, 11.135], [1.187, 9.284, 5.544], [5.353, 5.867, 9.875], [4.031, 1.476, 11.744], [9.506, 5.06, 7.875], [10.103, 5.981, 10.346], [3.635, 4.318, 16.15], [5.422, 9.258, 8.462], [1.712, 4.614, 7.601], [3.032, 2.526, 6.868], [6.487, 8.022, 6.412], [5.645, 2.652, 6.35], [3.748, 6.229, 9.953], [9.346, 2.083, 6.325], [3.34, 6.514, 8.442], [2.411, 8.58, 6.416], [6.914, 4.845, 7.609], [4.057, 6.523, 13.51], [8.411, 7.38, 8.148], [0.574, 9.415, 10.111], [9.041, 9.976, 11.698], [1.271, 2.401, 10.603], [0.404, 7.352, 8.545], [8.251, 6.157, 5.826], [1.647, 2.975, 7.623], [6.047, 0.08, 6.259], [1.346, 9.546, 13.895], [5.942, 1.275, 8.596], [6.64, 3.048, 11.515], [10.173, 9.781, 6.0], [5.573, 10.48, 9.53], [8.738, 3.546, 5.841], [4.36, 0.398, 10.535], [0.667, 8.96, 8.565], [2.077, 1.531, 19.833], [0.992, 10.422, 12.571], [6.939, 9.718, 13.151], [5.075, 5.119, 16.101], [1.98, 4.325, 22.054], [8.977, 4.319, 22.06], [0.228, 0.184, 21.762], [0.233, 6.909, 23.155], [7.262, 8.022, 19.377], [5.524, 9.34, 19.884], [7.231, 5.434, 21.775], [0.159, 8.009, 19.435], [7.231, 0.185, 21.769], [5.482, 5.765, 23.586], [0.212, 2.906, 21.571], [3.729, 1.656, 23.155], [3.763, 6.525, 17.954], [1.978, 0.516, 23.572], [3.483, 1.311, 17.613], [5.477, 2.953, 23.539], [1.96, 9.339, 19.968], [1.988, 8.209, 23.518], [3.747, 8.158, 21.566], [0.224, 1.657, 23.154], [5.558, 6.828, 19.665], [3.738, 6.911, 23.154], [2.316, 5.251, 16.099], [8.984, 8.206, 23.532], [3.648, 3.97, 17.793], [1.984, 5.769, 23.578], [1.971, 2.955, 23.521], [5.483, 9.57, 22.05], [1.866, 5.442, 18.143], [8.98, 0.511, 23.579], [3.732, 0.185, 21.76], [5.488, 8.207, 23.529], [7.041, 2.687, 19.418], [5.466, 0.062, 18.087], [5.483, 4.32, 22.062], [6.871, 9.099, 17.69], [3.673, 2.663, 19.386], [2.015, 4.102, 19.834], [5.602, 5.442, 18.174], [5.474, 0.51, 23.577], [5.288, 1.531, 19.587], [0.053, 6.556, 17.786], [7.227, 1.657, 23.162], [0.254, 1.302, 18.141], [8.979, 9.57, 22.052], [5.32, 0.248, 16.008], [8.986, 5.763, 23.583], [3.737, 2.906, 21.573], [8.984, 6.64, 19.803], [3.735, 5.433, 21.77], [1.926, 0.08, 18.342], [8.961, 3.699, 19.863], [5.41, 4.083, 19.815], [7.233, 4.056, 17.969], [8.97, 2.954, 23.537], [7.225, 2.904, 21.576], [1.981, 9.575, 22.046], [3.677, 9.302, 17.98], [0.229, 5.431, 21.769], [3.754, 7.934, 19.449], [7.285, 1.191, 18.2], [0.384, 2.747, 19.44], [0.205, 4.129, 17.999], [2.094, 10.393, 15.072], [8.962, 9.216, 19.906], [3.754, 1.047, 15.202], [1.901, 6.853, 19.606], [0.227, 8.156, 21.569], [7.235, 6.911, 23.161], [8.946, 5.269, 18.385], [7.237, 8.155, 21.571], [7.154, 9.42, 15.485], [8.563, 5.357, 11.749], [6.075, 4.858, 14.262], [7.127, 4.121, 12.619], [9.021, 10.421, 17.566], [4.149, 0.886, 13.235], [3.636, 7.413, 15.722], [7.344, 6.512, 17.845], [10.427, 7.694, 16.034], [8.607, 7.951, 13.514], [0.532, 9.181, 17.837], [5.613, 8.023, 13.318]]}, "structure_after_r2SCAN": {"cell_angstrom": [10.5, 10.5, 29.0], "elements": "O O O O O O Si Si Si O O O Si O Si Si Si Si O O O O O Si O O O Si O O Si O O O Si O O O Si O O Si O O O O O Si Si O Si O O O O O Si O O Si O Si O Si Si Si O O Si O O O O Hf Hf O Hf Hf O O Hf O O O Hf O O O O O O O Hf O Hf O O O O O Hf Hf O O O Hf Hf Hf O Hf O Hf O O O Hf O Hf O O O O O Hf O O O O O Hf O O Hf O Hf O O O Hf O O Hf Hf O Ag Ag Ag O Ag O Ag O Ag Ag O Ag", "tags": "110011000000110100011000011101011011011011000001000010111000010101010111122221121222212121222121212221222112111121121212212111122212111111112212111111111111", "positions_angstrom": [[2.54, 5.122, 10.286], [3.397, 2.824, 14.8], [2.245, 6.961, 6.201], [9.739, 0.756, 5.414], [-0.015, 1.387, 10.707], [6.713, 9.95, 10.455], [4.377, 3.445, 6.982], [8.325, 4.834, 6.763], [2.793, 5.748, 7.129], [3.972, 4.904, 6.35], [1.731, 2.239, 9.052], [9.006, 8.667, 5.742], [2.796, 7.09, 12.544], [2.34, 8.416, 13.314], [6.05, 4.673, 8.99], [7.491, 10.452, 11.777], [5.438, 9.182, 6.818], [8.047, 7.608, 6.539], [8.058, 1.578, 7.185], [2.516, 2.072, 11.498], [3.431, 7.395, 11.026], [2.16, 9.079, 7.951], [0.265, 2.458, 6.991], [9.608, 6.411, 8.773], [4.755, 3.789, 8.542], [6.926, 3.765, 10.041], [10.272, 8.644, 14.034], [-0.0, 10.38, 11.256], [3.973, 8.956, 6.143], [1.407, 6.2, 12.282], [6.451, 1.424, 7.063], [7.462, 1.582, 11.708], [5.066, 2.617, 11.602], [10.213, 9.863, 7.621], [1.076, 5.306, 10.981], [0.578, 3.787, 11.096], [1.187, 9.284, 5.544], [5.34, 5.863, 9.876], [3.973, 1.395, 11.697], [9.506, 5.06, 7.875], [10.084, 5.96, 10.325], [3.294, 4.118, 15.731], [5.422, 9.258, 8.462], [1.712, 4.614, 7.601], [3.032, 2.526, 6.868], [6.487, 8.022, 6.412], [5.645, 2.652, 6.35], [3.728, 6.221, 9.953], [9.346, 2.083, 6.325], [3.34, 6.514, 8.442], [2.411, 8.58, 6.416], [6.914, 4.845, 7.609], [4.019, 6.487, 13.386], [8.411, 7.38, 8.148], [0.594, 9.405, 10.102], [9.007, 9.908, 11.592], [1.244, 2.38, 10.594], [0.404, 7.352, 8.545], [8.251, 6.157, 5.826], [1.647, 2.975, 7.623], [6.047, 0.08, 6.259], [1.15, 9.412, 13.828], [5.942, 1.275, 8.596], [6.641, 2.978, 11.495], [10.173, 9.781, 6.0], [5.535, 10.485, 9.509], [8.738, 3.546, 5.841], [4.266, 0.389, 10.421], [0.667, 8.96, 8.565], [1.695, 1.155, 19.352], [0.923, 10.406, 12.561], [6.896, 9.688, 13.062], [4.699, 4.974, 15.736], [1.572, 3.932, 21.62], [8.57, 3.926, 21.626], [-0.179, -0.209, 21.328], [-0.174, 6.516, 22.721], [6.882, 7.615, 18.977], [5.106, 8.965, 19.473], [6.824, 5.041, 21.341], [-0.244, 7.642, 19.001], [6.824, -0.208, 21.335], [5.075, 5.372, 23.152], [-0.195, 2.512, 21.137], [3.322, 1.263, 22.721], [3.35, 6.162, 17.614], [1.571, 0.123, 23.138], [3.139, 1.023, 17.196], [5.069, 2.56, 23.106], [1.577, 8.983, 19.496], [1.581, 7.816, 23.084], [3.34, 7.765, 21.133], [-0.183, 1.264, 22.72], [5.159, 6.471, 19.279], [3.331, 6.518, 22.721], [1.935, 4.976, 15.68], [8.576, 7.813, 23.098], [3.305, 3.659, 17.35], [1.577, 5.376, 23.144], [1.564, 2.562, 23.087], [5.076, 9.177, 21.617], [1.456, 5.093, 17.712], [8.572, 0.118, 23.146], [3.325, -0.208, 21.326], [5.081, 7.814, 23.096], [6.653, 2.329, 19.015], [5.138, -0.284, 17.754], [5.075, 3.927, 21.629], [6.462, 8.701, 17.307], [3.28, 2.321, 18.955], [1.623, 3.726, 19.383], [5.193, 5.087, 17.821], [5.067, 0.117, 23.144], [4.898, 1.187, 19.189], [-0.376, 6.186, 17.334], [6.82, 1.264, 22.728], [-0.107, 0.955, 17.661], [8.572, 9.177, 21.619], [5.081, 0.025, 15.71], [8.579, 5.37, 23.15], [3.33, 2.513, 21.14], [8.603, 6.249, 19.374], [3.328, 5.04, 21.336], [1.546, -0.278, 17.832], [8.566, 3.326, 19.424], [4.999, 3.717, 19.416], [6.807, 3.675, 17.545], [8.563, 2.561, 23.104], [6.818, 2.51, 21.143], [1.574, 9.181, 21.613], [3.329, 8.947, 17.509], [-0.178, 5.038, 21.335], [3.339, 7.593, 19.039], [6.969, 0.782, 17.904], [-0.001, 2.37, 18.995], [-0.189, 3.76, 17.565], [1.776, 10.227, 15.088], [8.568, 8.839, 19.464], [3.487, 0.861, 15.046], [1.466, 6.483, 19.178], [-0.18, 7.763, 21.135], [6.828, 6.517, 22.728], [8.538, 4.885, 17.953], [6.83, 7.762, 21.138], [6.91, 9.144, 15.233], [8.599, 5.284, 11.792], [5.961, 4.842, 14.079], [7.165, 4.022, 12.604], [8.69, 10.038, 17.125], [3.996, 0.622, 13.088], [3.767, 7.467, 15.612], [6.946, 6.137, 17.447], [10.068, 7.344, 15.602], [8.371, 7.665, 13.372], [0.176, 8.783, 17.378], [5.516, 8.032, 13.096]]}, "run_times": ["melt and quench of 2 cells with the learned potential PET-MAD, 64 runs (156 atoms): 2,082 to 5,046 s each on 4 vCPUs (AMD EPYC, Intel Xeon).", "r²SCAN relaxation, 124 runs (156 atoms): 103 to 966 s each on 16 vCPUs (AMD EPYC, Intel Xeon).", "HSE06 single point, 4 runs (156 atoms): 426 to 676 s each on 16 vCPUs (AMD EPYC, Intel Xeon)."]}